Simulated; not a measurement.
{"formula": "La2Au4Ga3Sb", "space_group": "P-4m2", "property": "electric field gradients and quadrupole couplings", "method": {"name": "r²SCAN", "program": "dft", "known_error": "These runs use's own PAW data, which differ from the ground state's."}, "notes": ["The gradients are for atoms at rest. Vzz is the tensor's principal value of largest size. A coupling is the size of eQVzz/h, for the isotope's tabulated quadrupole moment Q (Stone, IAEA, INDC(NDS)-0833, 2021). A site's number counts its element's sites in the structure's order.", "Spin–orbit coupling is left out, which can move the gradients at and beside Au and Sb. In our tests it moved some heavy elements' by next to nothing, and Bi's in Bi₂Se₃ by over half."], "caution": "Some of these results are doubtful; see the notes after them.", "values": {"sites": {"La": {"Vzz_1e21_V_per_m2": 4.95, "asymmetry": 0.77, "isotope": "139La", "quadrupole_coupling_size_MHz": 24.7, "highest_NQR_line_MHz": 4.96}, "Au1": {"Vzz_1e21_V_per_m2": -10.2, "asymmetry": 0.0, "Vzz_axis": "along c", "isotope": "197Au", "quadrupole_coupling_size_MHz": 135, "highest_NQR_line_MHz": 67.7}, "Au2": {"Vzz_1e21_V_per_m2": -9.72, "asymmetry": 0.0, "Vzz_axis": "along c", "isotope": "197Au", "quadrupole_coupling_size_MHz": 128, "highest_NQR_line_MHz": 64.2}, "Au3": {"Vzz_1e21_V_per_m2": -6.27, "asymmetry": 0.74, "Vzz_axis": "along c (towards a neighbouring Ga)", "isotope": "197Au", "quadrupole_coupling_size_MHz": 82.9, "highest_NQR_line_MHz": 45.1}, "Ga1": {"Vzz_1e21_V_per_m2": -7.35, "asymmetry": 0.0, "isotope": "69Ga", "quadrupole_coupling_size_MHz": 30.4, "highest_NQR_line_MHz": 15.2}, "Ga2": {"Vzz_1e21_V_per_m2": 0.7, "asymmetry": 0.39, "isotope": "69Ga", "quadrupole_coupling_size_MHz": 2.9, "highest_NQR_line_MHz": 1.48}, "Sb": {"Vzz_1e21_V_per_m2": -10.5, "asymmetry": 0.0, "isotope": "121Sb", "quadrupole_coupling_size_MHz": 138, "highest_NQR_line_MHz": 41.3}}}, "structure": {"cell": {"a": 4.48, "c": 10.921}, "sites": [["La", "2g", 0, 0.5, 0.2367], ["Au", "1a", 0, 0, 0], ["Au", "1b", 0.5, 0.5, 0], ["Au", "2g", 0, 0.5, 0.6481], ["Ga", "1c", 0.5, 0.5, 0.5], ["Ga", "2g", 0, 0.5, 0.8771], ["Sb", "1d", 0, 0, 0.5]], "relaxed_in": "r²SCAN", "starting_structure": "a calculated one from the Alexandria database"}, "ground_state": {"method": "r²SCAN", "program": "dft", "energy_above_hull_meV_per_atom": 59, "magnetic_order": "none"}, "notes_on_the_results": {"notes": ["By Löwdin's projections in the DFT code, Au1's d orbitals hold 9.58 electrons, and dxy + dx²−y² − (dxz + dyz)/2 − dz² is +0.03, with z along the axis of Vzz; Au2's d orbitals hold 9.58 electrons, and dxy + dx²−y² − (dxz + dyz)/2 − dz² is +0.02, with z along the axis of Vzz; Au3's d orbitals hold 9.57 electrons, and dxy + dx²−y² − (dxz + dyz)/2 − dz² is +0.01, with z along the axis of Vzz. These counts move charge from anions to cations, so they compare only between sites with like neighbours, and to about 0.03 electron. A positive imbalance makes Vzz more positive, but uneven p orbitals, which aren't counted, often outweigh it.", "The gradient at Au1, Au2 and Au3 is less sure than the known error says. Those of linear gold(I) were 11 to 38% too small, and those of square-planar gold(III) up to 1.9 mm/s off, most of all where the measured one is near zero.", "At La, Ga1, Ga2 and Sb, a coarser mesh of k-points may change the gradient by up to a quarter, or by 0.04 × 10²¹ V/m² where it is small."]}, "run_times": {"this_property": ["r²SCAN single point with electric field gradients (10 atoms, 1,800 k-points): 2.6 min on 4 vCPUs (Intel Xeon).", "r²SCAN single point with electric field gradients on a coarser k-mesh as a check (10 atoms, 784 k-points): 2.5 min on 4 vCPUs (Intel Xeon).", "r²SCAN single point (10 atoms, 384 k-points): 39 s on 4 vCPUs (AMD EPYC).", "Together these used 23 vCPU-minutes."]}}